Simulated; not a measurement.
{"formula": "Na2Te", "space_group": "Fm-3m", "property": "relaxed structure and ground state", "method": {"name": "SCAN", "program": "VASP 6.6.1", "in_general": "The crystal is relaxed with density functional theory in VASP, a plane-wave PAW code, using SCAN, a meta-GGA functional, with spin. DFT starts from a learned potential's guess (PET-MAD or PET-OMat) where that lies near the starting structure, and from the starting structure too where the guess goes far. A few collinear magnetic orders are tried wherever a moment survives, and the relaxation keeps the starting symmetry unless such an order lowers it. All this is at 0 K, for perfectly ordered crystals, without zero-point energy, spin–orbit coupling, a Hubbard U or long-range dispersion forces. VASP gives the energies, forces and stresses, and our own optimiser moves the atoms and the cell, with the stress corrected for the finite cutoff.", "caveats": ["Spin–orbit coupling, which is left out, may narrow this gap. In our tests on 257 tellurides, pooled over methods from PBE and r²SCAN to hybrids and G₀W₀, it took 0.2 eV off the gap in the median, and up to 0.6."]}, "values": {"volume_Å3_per_atom": 31.64, "density_g_per_cm3": 3.04, "formation_energy_eV_per_atom": -1.082, "band_gap_eV": 2.65, "least_direct_gap_eV": 2.65, "magnetic_order": "none"}, "structure": {"cell": {"a": 7.241}, "sites": [["Na", "8c", 0.25, 0.25, 0.25], ["Te", "4a", 0, 0, 0]], "relaxed_in": "SCAN", "starting_structure": "a measured one from the Crystallography Open Database", "before_relaxation": {"space_group": "Fm-3m", "cell": {"a": 7.331}, "sites": [["Na", "8c", 0.25, 0.25, 0.25], ["Te", "4a", 0, 0, 0]]}}, "measured": ["Measured at an unlisted temperature: a = 7.331 Å (Klemm et al., Zeitschrift für anorganische und allgemeine Chemie 241, 281, 1939; COD 1538741). Cells that old were often given in kX units, and so may be 0.2% too short. The relaxed volume is 3.6% smaller."], "notes_on_the_results": {"notes": ["Relaxed Na₂Te: space group Fm-3m, 3 atoms in the primitive cell, 31.64 Å³ per atom, 3.04 g/cm³", "Neighbours: Na has 4 Te at 3.14 Å [NaTe₄ tetrahedron]. Te has 8 Na at 3.14 Å [TeNa₈ cube]. The shortest Na–Na distance is 3.62 Å.", "Formation energy: −1.082 eV per atom, from bcc Na (space group Im-3m) and trigonal Te (space group P3_121).", "Magnetism: no moments survive from a start with parallel spins.", "Band gap (SCAN): 2.65 eV, direct, at Γ. Spin–orbit coupling, which is left out, may narrow this gap. In our tests on 257 tellurides, pooled over methods from PBE and r²SCAN to hybrids and G₀W₀, it took 0.2 eV off the gap in the median, and up to 0.6."]}, "run_times": {"this_calculation": ["The learned potential PET-MAD, first guess at the structure, which DFT may not use (3 atoms): 10 s on 4 vCPUs (AMD EPYC).", "VASP, SCAN single point, 2 runs (3 atoms): 59 s (6×6×6 k-mesh) and 68 s (4×4×4 k-mesh, spin-polarised, light settings) on 4 vCPUs (AMD EPYC).", "The learned potential PET-OMat, finite-difference Hessian to precondition DFT's relaxation (3 atoms): 12 s on 4 vCPUs (AMD EPYC).", "VASP, SCAN relaxation (3 atoms, 4×4×4 k-mesh, 3 steps): 1.7 min on 4 vCPUs (Intel Xeon).", "VASP, SCAN single point with band energies (3 atoms, 5×5×5 k-mesh, bands at 60 k-points): 3.4 min on 4 vCPUs (AMD EPYC).", "Together these used 30 vCPU-minutes."]}}